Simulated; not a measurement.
{"formula": "Ru4Al3B2", "space_group": "P4/mmm", "property": "electron–phonon coupling and superconductivity", "method": {"name": "Harmonic phonons and their coupling to the electrons by linear response in r²SCAN, without spin–orbit coupling, and then the isotropic Eliashberg equations, with an assumed μ* of 0.13, the conventional value (arXiv:cond-mat/9604124), which we take at the phonons' root mean square energy", "program": "dft", "known_error": "In our tests on 39 superconductors it gave 0.3 to 5.5 times the measured transition temperature, and typically 1.3 times, on 20 its λ was typically 1.5 times the value inferred from experiment, and a few metals that hardly superconduct, or don't, got transitions of up to 12 K."}, "notes": ["The mesh of phonons stands for a supercell 12 Å wide. The electrons' smearing of 0.4 eV, with which the phonons were calculated, can hide a weak charge-density wave. For the sums over the Fermi surface, the phonons and their coupling were interpolated onto a much denser mesh.", "A transition temperature of zero means that none was found down to 0.1 K."], "caution": "Some of these results are doubtful; see the notes after them.", "structure": {"cell": {"a": 8.484, "c": 2.926}, "sites": [["Ru", "4j", 0.3239, 0.3239, 0], ["Ru", "4l", 0.2551, 0, 0], ["Al", "1b", 0, 0, 0.5], ["Al", "1d", 0.5, 0.5, 0.5], ["Al", "4o", 0.1536, 0.5, 0.5], ["B", "4k", 0.1942, 0.1942, 0.5]], "relaxed_in": "r²SCAN", "starting_structure": "a calculated one from the Materials Project"}, "values": {"electron_phonon_coupling_lambda": 0.3, "lambda_by_the_element_that_moves": {"Ru": 0.22, "Al": 0.04, "B": 0.04}, "three_lowest_branches_share_of_lambda_percent": 12, "most_strongly_coupled_share_of_the_zone_that_gives_half_of_lambda_percent": 33, "superconducting_temperature_K": 0.0, "superconducting_temperature_at_other_mu_star_K": {"0.10": 0.13, "0.16": 0}, "superconducting_temperature_anisotropic_K": 1.6, "sommerfeld_coefficient_with_phonon_enhancement_mJ_per_K2_per_mol_of_formula_units": 6.8, "states_of_both_spins_at_fermi_level_per_eV_per_atom": 0.24, "plasma_energy_eV": 3.4, "root_mean_square_fermi_speed_1e6_m_per_s": 0.46, "coupling_weighted_logarithmic_mean_phonon_energy_meV": 24, "coupling_weighted_root_mean_square_phonon_energy_meV": 32, "lambda_times_mean_square_phonon_energy_meV2": 310, "phonon_energy_below_which_half_of_lambda_lies_meV": 20, "highest_phonon_energy_meV": 82}, "ground_state": {"method": "r²SCAN", "program": "dft", "energy_above_hull_meV_per_atom": 0, "magnetic_order": "none"}, "notes_on_the_results": {"notes": ["The anisotropic transition temperature is from equations that let the gap vary over the Fermi surface, and follow the density of states away from the Fermi level. Its large difference from the isotropic one may rest on the coupling between a few states, which the mesh may not resolve.", "With an eighth of the points on the mesh for the Fermi surface, λ comes out within 1%. The full mesh's density of states is within 3% of the converged one. The phonons' own mesh wasn't refined. At q = (0, 0, 0.5), q = (0.5, 0, 0), q = (0.5, 0, 0.5) and q = (0.5, 0.5, 0) in the reciprocal axes of the cell that is given, where a distortion would double the primitive cell, the phonons are merely interpolated, so an instability there could be missed.", "A run warned that the anisotropic equations gave gaps of both signs. An assumed μ* can then stand for too little repulsion, so their transition temperature may be too high."]}, "run_times": {"this_property": ["r²SCAN single point, 2 runs (18 atoms): 10 s (40 k-points) and 29 s (384 k-points) on 4 vCPUs (Intel Xeon).", "r²SCAN relaxation (18 atoms, 224 k-points, 4 steps): 11 s on 16 vCPUs (Intel Xeon).", "r²SCAN DFPT electron–phonon coupling with its ground state, Boltzmann resistivity and Eliashberg equations (18 atoms, 162 k-points, 6-point q-mesh, 3,072-point fine k- and q-mesh): 87 min on 60 vCPUs (AMD EPYC).", "Together these used 87 vCPU-hours."]}}